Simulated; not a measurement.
{"property": "adsorption energy", "adsorbate": "MeSO3H", "adsorbate_name": "methanesulfonic acid", "adsorbate_formula": "CH4O3S", "surface": "TiN(111), with a full layer of O in the places of the next N, and H on one O in three", "series": ["Adsorption of MeSO3H on the metals, nitrides and oxides that meet in selective deposition, changing the surface", "Adsorption of MeSO3H on TiN(111), changing how the surface is ended"], "definition": "The energy of the slab with one adsorbate, less those of the relaxed clean slab and the free adsorbate, so that a negative one means binding. It has no zero-point, thermal or spin–orbit term.", "method": "Plane-wave PAW DFT, with a dipole correction and Gaussian smearing of 0.2 eV, extrapolated to none. r²SCAN+rVV10 relaxed the slabs at a cutoff of 570 eV with a shifted 2×2 mesh, and their energies are single points with a shifted 3×3 mesh. rev-vdW-DF2 and vdW-DF2 each relaxed the lowest structure and its references again, with no search of its own (so a looser form may be lower in it) and with the slab scaled to its own lattice, at 510 eV (570 for vdW-DF2). The free adsorbate is in a box, at Γ with 0.01 eV of smearing, relaxed from a conformer that the learned potential OrbMol chose. The DFT code's cutoffs are the middle of a smooth edge, and its single points have its search for lower electronic states. The slab's runs have no spin.", "slab": "The slab was cut from the bulk crystal, with 7 atomic layers, of which 4 are Ti. The lowest 3 are held at the bulk's places. A held layer of O covers its back. Its cell has 48 Ti, 36 N, 24 O and 4 H, and one adsorbate on one side, which is 1.08 per nm².", "search": "The learned potential PET-MAD with D3 and another learned potential proposed poses from 240 starts and 48 further moves. DFT took a few steps in 12 trials, and went on to relax 6. The search was for the whole molecule, and didn't look for its reactions, whose products may lie much lower. Starts were put in contact, so a barrier may lie between the gas and a structure here.", "known_errors": "This sort of face wasn't checked against measurements. On others r²SCAN+rVV10 mostly bound small adsorbates too strongly, with mean errors of 23% for atoms, radicals and CO on bare metals, 31% for other molecules there and 41% on bare conducting compounds. Against the RPA on its own structures, on Cu, Ru, Mo and TiN, r²SCAN+rVV10 bound molecules more strongly by 0.42 eV on average (44%, in 38 cases), and atoms and radicals by 0.45 eV (12%, in 17). rev-vdW-DF2 did so by 21% and 13%. In 70 random cases, two searches that were at least as thorough as this one differed by over 0.05 eV in five (by up to 1.2 eV, or about 50%), and in a sixth only one of them found a minimum with the molecule whole. So a lower structure is missed in a few per cent or more. In 25 cases, 1.3 to 2 times the area moved the energy by 0.02 eV on average (1%), and 0.19 at most. On ten metallic faces two more held layers moved CO's and O's energies by 0.06 eV on average (2%), and by 0.13 at most.", "notes": ["The full, ordered layer is an idealised ending."], "adsorption_energy_eV": {"r²SCAN+rVV10": -1.15, "rev-vdW-DF2": -1.06, "vdW-DF2": -0.94}, "agreement": "The 3 functionals agree on the sign. They span 0.21 eV, or 18% of r²SCAN+rVV10's value.", "lower_product_from_another_start": {"about": "So in r²SCAN+rVV10 the whole adsorbate is at best metastable. The barrier to this wasn't calculated and may be high, and other products may lie lower.", "binding": "It is split into CH3O3S (with no bond to the surface) and H (bonded to the surface's O). Within the adsorbate 1 O–H bond opened.", "energy_from_the_same_zero_eV": {"r²SCAN+rVV10": -1.2, "rev-vdW-DF2": -1.08, "vdW-DF2": -0.87}}, "log10_of_the_desorption_rate_per_s": {"about": "Only an estimate, which takes the binding energy for the barrier. Its prefactor of 1e16 per second is assumed, and could be off by two or three powers of ten. Each 0.1 eV of error in the energy is about another, and r²SCAN+rVV10 mostly binds too strongly, so the true rate is probably higher, and may lie outside the range. A reaction may come first.", "150 °C": {"r²SCAN+rVV10": 2, "range_over_the_functionals": [2, 5]}, "300 °C": {"r²SCAN+rVV10": 6, "range_over_the_functionals": [6, 8]}}, "in_r²SCAN+rVV10": {"geometry": {"about": "A bond here is a distance within 0.4 Å of the sum of two covalent radii, or 0.3 Å with H.", "binding": "No atom of it is within bonding distance of the surface. It donates 1 hydrogen bond and accepts 1 hydrogen bond.", "hydrogen_bonds_ang": [{"adsorbate O–H···O": 1.47}, {"surface O–H···O": 1.64}], "height_of_its_lowest_O_over_the_outermost_O_ang": 2.36, "its_most_changed_bonds_free_and_adsorbed_ang": {"O–H": [[0.967, 1.039]], "S–O": [[1.607, 1.561], [1.432, 1.452], [1.424, 1.424]]}, "largest_move_in_the_slab_but_for_H_ang": {"Ti": 0.04}, "shortest_distance_to_its_periodic_images_ang": 7.29}, "parts_of_the_energy_eV": {"straining_the_slab": 0.11, "straining_the_adsorbate": 0.2, "joining_the_two_in_those_shapes": -1.46}, "rVV10's_term_within_the_whole_eV": -0.29, "bader_charges_e": {"net_on_the_adsorbate's_atoms": -0.04, "at_its_closest_bonds_before_and_after": {"adsorbate H (which had bonds to 1 O)": [0.62, 0.66], "surface O (which had bonds to 3 Ti)": [-1.23, -1.28], "surface H (which had bonds to 1 O)": [0.61, 0.67], "adsorbate O (which had bonds to 1 S)": [-1.38, -1.4]}}, "dipole_of_the_free_adsorbate_debye": 3.8, "work_function_clean_and_covered_eV": [3.53, 4.7], "d_band_centre_of_the_clean_site_from_the_fermi_level_eV": {"Ti": 0.75}, "other_relaxed_structures": [{"binding": "No atom of it is within bonding distance of the surface. It donates 1 hydrogen bond and accepts 2 hydrogen bonds.", "energy_from_the_same_zero_eV": -1.12}], "structure": {"about": "In Å, from the slab's nearest atom, with z along the outward normal.", "cell_ang": [[10.347, 0.0, 0.0], [-5.174, 8.961, 0.0], [0.0, 0.0, 31.0]], "adsorbate": ["C 2.61 -1.31 3.25", "S 1.32 -0.10 3.23", "O 0.83 0.07 4.56", "O 1.81 1.07 2.53", "O 0.22 -0.78 2.36", "H 2.22 -2.21 3.71", "H 3.43 -0.90 3.84", "H 2.91 -1.49 2.22", "H 0.15 -0.38 1.41"], "nearest_atoms_of_the_slab": ["O 0.00 0.00 0.00", "H 2.41 1.38 1.04", "O 2.57 -1.48 -0.03", "H -0.01 -2.91 1.05", "O 2.57 1.49 0.06", "Ti 0.90 -1.44 -1.08", "O -0.01 -2.97 0.09", "H 5.20 -3.02 1.05", "Ti -1.70 -0.06 -1.07", "Ti 0.79 1.51 -1.06", "O -2.59 -1.49 -0.03", "H -2.60 1.49 1.05", "O 5.17 -2.99 0.09", "O 5.16 0.00 -0.03", "O -2.60 1.50 0.09", "Ti 3.48 -0.05 -1.05", "Ti 3.36 -2.97 -1.05", "O -0.01 2.99 -0.04", "O 2.58 -4.47 -0.03"]}}, "as_the_other_functionals_relaxed_it": {"rev-vdW-DF2": {"lattice_longer_by_percent": 0.1, "distance_from_its_H_to_Ti_ang": 2.88}, "vdW-DF2": {"lattice_longer_by_percent": 2.5, "distance_from_its_H_to_Ti_ang": 3.01}}, "orbital_levels_from_the_vacuum_eV": {"about": "An empty level within 1.2 eV of the vacuum is left out.", "r²SCAN+rVV10": {"free_adsorbate": {"highest_filled": -7.95}}}, "runs_below": "They are those on the slab with its adsorbate, and any that ran out of memory. The references' had like inputs, and are left out with their warnings. The first steps were stopped after six on purpose, which the DFT code can call a failure.", "run_times": ["relaxations with a learned potential, and not DFT (121 atoms): 41 s on one shared H100.", "search for poses with the learned potential PET-MAD-S 1.6.0 and D3 (121 atoms): 1,016 s on 16 vCPUs (AMD EPYC).", "r²SCAN+rVV10 first steps from several poses in the DFT code, 4 runs (121 atoms): 429 to 958 s each on 8 vCPUs (AMD EPYC).", "r²SCAN+rVV10 relaxation, 6 runs (121 atoms): 167 to 529 s each on 8 vCPUs (AMD EPYC).", "run in the DFT code that needed more memory, 2 runs: 444 to 573 s each on 8 vCPUs (AMD EPYC).", "r²SCAN+rVV10 single point (121 atoms): 398 s on 16 vCPUs (AMD EPYC).", "r²SCAN+rVV10 single point, 3 runs (121 atoms): 401 to 765 s each on 8 vCPUs (AMD EPYC, Intel Xeon).", "rev-vdW-DF2 relaxation, 2 runs (121 atoms): 143 to 201 s each on 8 vCPUs (AMD EPYC).", "rev-vdW-DF2 single point, 2 runs (121 atoms): 135 to 159 s each on 8 vCPUs (AMD EPYC).", "vdW-DF2 relaxation, 2 runs (121 atoms): 368 to 589 s each on 8 vCPUs (AMD EPYC).", "vdW-DF2 single point, 2 runs (121 atoms): 126 to 131 s each on 16 vCPUs (AMD EPYC)."]}